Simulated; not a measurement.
{"formula": "C11H15FN2O5", "space_group": "C2", "property": "refractive index and optical absorption", "method": {"name": "r²SCAN+rVV10 by independent particles, moved to HSE06's gap, without excitons, local fields, phonons or spin–orbit coupling", "program": "dft", "known_error": "In our tests on three crystals of molecules or rare-gas atoms the refractive index was 6 to 9% too high, partly because their relaxed cells are denser than the measured ones."}, "notes": ["Local fields, which are strong in a molecule or a molecular ion, would lower the index most along its bonds, and can halve the birefringence, though they hardly changed a carbonate's.", "The onsets rest on HSE06's gap, which is too narrow in such crystals, and leave out excitons, which lower a real edge and so take back much of that error, or reverse it. In our two tests, that gap lay 0.3 and 0.4 eV above the measured edge of absorption.", "Coordinates of k are in the reciprocal axes of the conventional cell.", "The remaining notes are on the crystal's structure and ground state.", "In a crystal of molecules, the gap in r²SCAN+rVV10 was typically 35 to 45% narrower than by G₀W₀ in our tests."], "values": {"refractive_index_at_long_wavelengths": 1.62, "electronic_permittivity": 2.64, "refractive_index_at_589_nm": 1.65, "refractive_index_at_589_nm_by_polarisation": {"at 48° from c": 1.57, "along b": 1.63, "at 11° from a": 1.74}, "birefringence_at_long_wavelengths": 0.143, "birefringence_at_589_nm": 0.171, "abbe_number": 32, "onset_of_direct_absorption_at_1_per_μm_eV": 4.34, "onset_above_band_gap_eV": 0.02, "onset_of_direct_absorption_at_10_per_μm_eV": 4.41, "direct_absorption_at_589_nm_per_μm": 0, "efficiency_of_an_ideal_solar_cell_0.5_μm_thick_by_direct_absorption_percent": 0.0}, "structure": {"cell": {"a": 20.695, "b": 5.5, "c": 13.211, "beta": 126.91}, "sites": [["C", "4c", 0.0446, 0, 0.3335], ["C", "4c", 0.0657, 0.1194, 0.2606], ["C", "4c", 0.0932, 0.5258, 0.664], ["C", "4c", 0.0993, 0.7459, 0.9927], ["C", "4c", 0.1247, 0.0341, 0.2557], ["C", "4c", 0.1396, 0.3424, 0.6454], ["C", "4c", 0.1521, 0.703, 0.3953], ["C", "4c", 0.1864, 0.6904, 0.1014], ["C", "4c", 0.2276, 0.7242, 0.3083], ["C", "4c", 0.2262, 0.5255, 0.0617], ["C", "4c", 0.2276, 0.4131, 0.7126], ["H", "4c", 0.0317, 0.4602, 0.6187], ["H", "4c", 0.058, 0.864, 0.6139], ["H", "4c", 0.0651, 0.5782, 0.9526], ["H", "4c", 0.0714, 0.8578, 0.025], ["H", "4c", 0.0884, 0.7382, 0.4694], ["H", "4c", 0.0974, 0.8448, 0.9193], ["H", "4c", 0.1111, 0.3253, 0.5441], ["H", "4c", 0.1219, 0.5508, 0.7651], ["H", "4c", 0.1414, 0.1271, 0.2021], ["H", "4c", 0.1365, 0.1648, 0.6786], ["H", "4c", 0.1947, 0.3512, 0.0318], ["H", "4c", 0.2107, 0.9931, 0.8592], ["H", "4c", 0.223, 0.6039, -0.0168], ["H", "4c", 0.2311, 0.5953, 0.6836], ["H", "4c", 0.2329, 0.1183, 0.6059], ["O", "4c", 0.0105, 0.0612, 0.6609], ["O", "4c", 0.0923, 0.7504, 0.6087], ["O", "4c", 0.1918, 0.5689, 0.2034], ["O", "4c", 0.1884, 0.5183, 0.4531], ["O", "4c", 0.2275, 0.9165, 0.1526], ["N", "4c", 0.0936, 0.8041, 0.4012], ["N", "4c", 0.1661, 0.8273, 0.3187], ["F", "4c", 0.0255, 0.3228, 0.199]], "relaxed_in": "r²SCAN+rVV10", "starting_structure": "a measured one from the Crystallography Open Database"}, "ground_state": {"method": "r²SCAN+rVV10", "program": "dft", "energy_above_hull_meV_per_atom": 236, "magnetic_order": "none"}, "notes_on_the_results": {"notes": ["Every transition is moved up by 0.93 eV, which makes the least direct gap 4.34 eV, as in HSE06. That is also its band gap, to within 0.02 eV.", "The transition across r²SCAN+rVV10's least direct gap, at a point near k = (0.26, 0, −0.44), is weak: its Kane energy 2|p|²/m is 0.35 eV, as a mean over polarisations. The first transition at that point whose mean Kane energy is 1 eV or more lies 1.48 eV higher. But absorption is strong just above that gap, so the transition across the least direct gap doesn't describe the edge.", "Some polarisation reaches 1 per μm at 4.34 eV, and at 5.86 eV all of them do, a spread of 1.52 eV. The first polarisation lies at 5° from a and the last nearly perpendicular to the bc plane, 33° apart. In between, the strongest absorption falls back to 0.64 per μm, at 5.73 eV.", "Up to 11 eV, the mean ε₂, smoothed by 0.1 eV, has peaks of 1.6 at 4.7 eV, 1.7 at 6.1 eV, 2.2 at 7.7 eV and 1.3 at 9.2 eV.", "The remaining notes are on the crystal's structure and ground state.", "Its volume ends 6% smaller than in the measured structure from which it began. The calculation leaves out thermal and zero-point expansion."]}, "run_times": {"this_property": ["HSE06 single point with band energies (68 atoms, 16 k-points, bands at 4 k-points): 60 s on 32 vCPUs (Intel Xeon).", "r²SCAN+rVV10 single point with independent-particle optics (68 atoms, 36 k-points, 259 bands, k·p interpolation between the k-points): 66 s on 16 vCPUs (Intel Xeon).", "r²SCAN+rVV10 single point with independent-particle optics (68 atoms, 36 k-points, 1 k-point for the optics, 92 empty bands): 71 s on 16 vCPUs (Intel Xeon).", "Together these used 69 vCPU-minutes."]}}